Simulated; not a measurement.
{"formula": "C22H26Br2N2O2", "space_group": "P-1", "property": "spin–orbit splittings at the band edges", "method": {"name": "r²SCAN with spin–orbit coupling", "program": "dft", "known_error": "In our tests on 11 semiconductors with no atom heavier than tellurium, r²SCAN's split-off energies were typically 5% under the measured ones (in Carrier and Wei, arXiv:cond-mat/0403409), while its gaps are usually too narrow, and its spin splittings have had only one test against measurement (Sakano et al., arXiv:1205.3005)."}, "notes": ["The bands, and so the gap, were made self-consistent with spin–orbit coupling, with no atom moved.", "The crystal has an inversion, which with time reversal keeps every level twofold, so no band's spins are split.", "Coordinates of k are in the reciprocal axes of the conventional cell.", "The remaining notes are on the crystal's structure and ground state.", "In a crystal of molecules, the gap in r²SCAN+rVV10 was typically 35 to 45% narrower than by G₀W₀ in our tests."], "structure": {"cell": {"a": 7.958, "b": 8.223, "c": 9.282, "alpha": 66.04, "beta": 66.67, "gamma": 88.84}, "sites": [["C", "2i", 0.0194, 0.306, 0.4415], ["C", "2i", 0.0389, 0.1467, 0.5645], ["C", "2i", 0.1208, 0.9639, 0.2761], ["C", "2i", 0.1728, 0.4089, 0.2892], ["C", "2i", 0.2145, 0.0909, 0.5293], ["C", "2i", 0.2702, 0.2092, 1.0013], ["C", "2i", 0.302, 0.1443, 0.8614], ["C", "2i", 0.3466, 0.3569, 0.2556], ["C", "2i", 0.3671, 0.1972, 0.3738], ["C", "2i", 0.4173, 0.4424, 0.5852], ["C", "2i", 0.4638, 0.265, 0.6895], ["H", "2i", 0.1161, 0.6539, 0.5335], ["H", "2i", 0.1088, 0.8852, 0.7466], ["H", "2i", 0.175, 0.1395, 0.8426], ["H", "2i", 0.2563, 0.9225, 0.2608], ["H", "2i", 0.2527, 0.3509, 0.9542], ["H", "2i", 0.302, 0.4134, 0.558], ["H", "2i", 0.3288, 0.0054, 0.9091], ["H", "2i", 0.393, 0.1984, 0.0293], ["H", "2i", 0.3683, 0.52, 0.6618], ["H", "2i", 0.4202, 0.7051, 0.2843], ["H", "2i", 0.4665, 0.4398, 0.1369], ["H", "2i", 0.5015, 0.1545, 0.3488], ["H", "2i", 0.4863, 0.8083, 0.3911], ["O", "2i", 0.2359, 0.9372, 0.6423], ["N", "2i", 0.1048, 0.1061, 0.1585], ["Br", "2i", 0.1456, 0.6224, 0.1186]], "relaxed_in": "r²SCAN+rVV10", "starting_structure": "a measured one from the Crystallography Open Database"}, "values": {"r²SCAN_gap_without_the_coupling_eV": 2.86, "r²SCAN_gap_with_the_coupling_eV": 2.86, "valence_top_at": "Γ", "conduction_bottom_at": "zone-boundary point k = (0.5, 0.5, 0.5)", "valence_spin_splitting_meV": 0, "valence_spin_splitting_coefficient_α_eV_Å": 0, "conduction_spin_splitting_meV": 0, "conduction_spin_splitting_coefficient_α_eV_Å": 0}, "ground_state": {"method": "r²SCAN+rVV10", "program": "dft", "energy_above_hull_meV_per_atom": 205, "magnetic_order": "none"}, "notes_on_the_results": {"notes": ["Without the coupling, neither edge is a threefold level that lies clear of the other bands, so no split-off energy is given.", "The remaining notes are on the crystal's structure and ground state.", "Its volume ends 6% smaller than in the measured structure from which it began. The calculation leaves out thermal and zero-point expansion."]}, "run_times": {"this_property": ["r²SCAN single point, 2 runs (54 atoms): 5 s (3×3×3 k-mesh) and 16 s (96 k-points) on 16 vCPUs (AMD EPYC).", "r²SCAN single point with band energies, 3 runs (54 atoms, 3×3×3 k-mesh): from 8 s (bands at 15 k-points) to 17 s (bands at 107 k-points) on 16 vCPUs (AMD EPYC), summing to 35 s.", "r²SCAN+SOC single point with band energies (54 atoms, 3×3×3 k-mesh, with a search for the band edges over many further k-points): 21 s on 16 vCPUs (AMD EPYC).", "Together these used 21 vCPU-minutes."]}}